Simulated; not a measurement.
{"property": "binding of a point defect to a dislocation", "host": "GaAs", "host_structure": "zinc-blende", "dislocation": "perfect 60° dislocation", "burgers_vector": "1/2⟨110⟩, 4.01 Å long", "line": "⟨110⟩", "glide_plane": "{111}", "core": "Ga core", "form": "glide set, with a 5/7 ring and a single period (rings as seen along the line)", "defect": "Te in place of As", "series": ["Substitutes for As, and its vacancy, at the perfect 60° dislocation (Ga core) in GaAs, by defect", "Te in place of As at the dislocations of GaAs, by dislocation"], "definition": "The defect's energy in the perfect crystal less that at its best place found at the core, each over the same cell without it, so that a positive value means attraction. The defect is defined by the atoms added and removed, and may take any shape. The main value has the Fermi level at the middle of each method's own gap, and on each side the charge that HSE06 makes stable there, among those found. The cores' own bands keep their filling.", "cell": "A periodic cell of 576 atoms, 16.0 Å long along the line, has two straight dislocations of opposite sign. Each lies 20 Å from the nearest other, and the cell was strained to cancel its mean stress, except along the line. They were begun undissociated, and the cell is too small for widely split partials. The two cores are chemically unlike, and can carry opposite charges, which shifts each one's electrostatic potential. One dislocation takes the defect.", "method": "Plane-wave PAW DFT in our DFT code, at 0 K, with no vibrations or spin–orbit coupling. Every run has a cutoff of 330 eV (the middle of its fade, and below the program's default for many elements), with our DFT code's larger frozen core for As, and Gaussian smearing of 0.01 eV. r²SCAN relaxed the structures, at its own lattice. The values in HSE06 and a dielectric-dependent r²SCAN hybrid (8.6% exact exchange, which is 1/ε∞ in r²SCAN) are single points on those. Each supercell's energy follows our DFT code's search for lower electronic states, magnetic ones included. The reference is a perfect supercell of 576 atoms with the same length along the line. Forces are under 0.02 eV/Å, at the k-point (¼, ¼, ¼). Charged cells have Kumagai and Oba's correction, with r²SCAN's static permittivity (a mean of 13.7), and the two cells are aligned by the potential at the atoms farthest from the cores. A charge counts only where our own test finds its carriers bound to the defect, and not spread through the cell or along a core. A carrier that only a hybrid's own relaxation would trap is missed.", "search": "At the core the learned potential PET-MAD made 57 relaxations, from unlike sites and from random leaps. At each charge of the main search another learned potential relaxed 36 starts. DFT relaxed 30 structures: the lowest of those and some sites picked for their strain or bonding, and at other charges its own lowest and some with a bond opened. The perfect crystal was searched likewise, with 3 in DFT.", "known_errors": "This kind of calculation missed its small check against measurements. In Si, r²SCAN binds neutral O 44% and neutral B 90% more strongly than measured, and neutral Au 53% more weakly, though measurements average over sites. A weaker check of sites, mostly against images of nitride alloys, passed with 9 of 10: in eight cases in GaN, AlN and diamond (four from one experiment) r²SCAN puts the solute on the observed side of the core, as its size alone would, and in GaN it picks the dislocation that gathers more Al, but not the one that gathers more Mg. Binding energies in other hosts, and the charge levels, are unchecked. In 15 repeats, a cell with 1.8 times the atoms changed r²SCAN's binding by 0.025 eV (3%) on average, and by up to 0.08 eV (20%) for a charged dopant in GaAs. In 5, a longer line changed it by 0.016 eV (1%) on average. In 29 random cases, two searches from different seeds, one twice as wide and neither with exchanges of atoms, gave main values within 0.05 eV in 25. For a vacancy and an interstitial in SiC they differed by 0.6 and 0.7 eV (19 and 66%). In 6 cases the energy at some charge differed by over 0.1 eV, so the other charges and the levels are less sure. On 67 bindings in 14 semiconductors, r²SCAN in VASP differed by 0.024 eV (2%) on average, and at most by 0.18 eV (43%), for Cu in InP. That leaves out five in which VASP ended in another spin state, and those in which it gave no value. In 58 tests of r²SCAN, PBEsol and RPBE on small cells, these settings gave forces within 0.5% of those at 600 eV with the default cores.", "doubts": ["A charged defect's binding here includes the electrostatic potential of a charged line, which depends on the distance to the other core, and in a real crystal on its screening."], "charge": {"at_the_core": 1, "in_the_perfect_crystal": 1}, "binding_energy_eV": {"r²SCAN": 0.33, "HSE06": 0.29, "dielectric-dependent r²SCAN hybrid": 0.34}, "agreement": "All find attraction. They span 0.05 eV, or 16% of their mean size.", "by_charge": {"+1": {"r²SCAN at the core": "4 Ga at 2.69–2.97 Å, 0.0 μB", "r²SCAN in the perfect crystal": "4 Ga at 2.68–2.69 Å, 0.0 μB", "binding_eV": {"r²SCAN": 0.33, "HSE06": 0.29}}, "0": {"r²SCAN at the core": "4 Ga at 2.69–3.03 Å, 1.0 μB", "r²SCAN in the perfect crystal": "leaves electrons in a band"}, "−1": {"r²SCAN at the core": "4 Ga at 2.70–3.06 Å, 0.0 μB", "r²SCAN in the perfect crystal": "leaves electrons in a band"}, "−2": {"r²SCAN at the core": "4 Ga at 2.60–2.93 Å, 1.0 μB, but not stable while the clean core is neutral, so the core itself may hold these carriers", "r²SCAN in the perfect crystal": "not calculated"}, "−3": {"r²SCAN at the core": "4 Ga at 2.61–2.93 Å, 0.0 μB, but not stable while the clean core is neutral, so the core itself may hold these carriers", "r²SCAN in the perfect crystal": "not calculated"}}, "charge_levels": {"about": "Transitions between the charges that count, in eV above the perfect crystal's valence edge, so with no shallow, hydrogen-like ones. HSE06 has only the charges that r²SCAN makes stable, or nearly so, in or near its gap, at the core or in the crystal. The core's are given only within the window in which the clean core stays neutral, as judged by the clean array's bands and by opening or forming a bond to trap two carriers, with like trials of one.", "r²SCAN": {"crystal's_gap": 0.96, "in_the_perfect_crystal": "none found", "window": [0.16, 0.72], "at_the_core": "none found", "binding_eV_with_the_Fermi_level_at_the_window's_ends": [0.33, 0.34]}, "HSE06": {"crystal's_gap": 1.36, "in_the_perfect_crystal": "none found", "window": [0.17, 1.08], "at_the_core": {"+1/−1": 0.96}, "binding_eV_with_the_Fermi_level_at_the_window's_ends": [0.29, 0.52]}}, "by_place": {"about": "r²SCAN's binding at each unlike place that it relaxed, with the charge +1 there and in the perfect crystal.", "columns": ["x from the core's middle (Å)", "y", "the clean site's volume (% over the crystal's)", "nearest atoms", "binding (eV)"], "rows": [[-0.1, -3.3, 15.2, "4 Ga at 2.69–2.97 Å", 0.33], [3.1, -0.3, 1.6, "4 Ga at 2.62–2.82 Å", 0.12], [-3.8, -3.6, 4.0, "4 Ga at 2.70–2.80 Å", 0.11], [3.6, -3.6, 4.1, "4 Ga at 2.70–2.82 Å", 0.09], [-9.8, 9.5, 0.2, "4 Ga at 2.68–2.70 Å", -0.03, "between the dislocations"], [-2.2, -0.3, 2.1, "4 Ga at 2.59–2.82 Å", -0.1], [-0.5, 3.1, -5.9, "4 Ga at 2.62–2.69 Å", -0.14]]}, "structures_in_r²SCAN": {"about": "Of the main states. Atoms are given in Å from the guest, with z along the line, and at the core y normal to {111}. The crystal's nearest neighbours are 2.45 Å apart. A Löwdin charge depends on its basis, and suits only a comparison of the two places.", "clean_core": {"period_ang": 4.01, "in_8.02_ang_of_line": {"rings_of_3_4_5_or_7_atoms": {"5": 2, "7": 6}, "atoms_without_their_four_usual_neighbours": {"Ga bonded to 2 As and 1 Ga": 2, "Ga bonded to 3 As and 1 Ga": 2}}, "shortest_and_longest_bonds_ang": {"Ga–As": [2.38, 2.65], "Ga–Ga": [2.42, 2.42]}, "least_and_greatest_bond_angle_deg": [93, 143]}, "at_the_core": {"ang_from_the_core's_middle": 3.3, "side": "away from the extra half-plane (stretched)", "clean_site's_Voronoi_volume_percent_over_the_crystal's": 15.2, "clean_site's_neighbours": {"Ga": 4}, "electron's_potential_energy_at_the_clean_site_over_the_far_atoms'_eV": -0.29, "nearest_atoms": "4 Ga at 2.69–2.97 Å", "ang_off_its_site": 0.04, "host_atoms_that_moved_over_0.3_bonds": 0, "Lowdin_charge_e": 0.19, "moment_added_to_the_cell_muB": 0.0, "charge_correction_eV": 0.05, "atoms": ["Te 0.00 0.00 0.00", "Ga -1.51 0.69 2.11", "Ga -0.06 -2.81 0.12", "Ga -1.56 0.70 -2.26", "Ga 2.85 0.74 0.37", "As -0.02 -0.03 -4.02", "As -0.02 -0.03 4.06", "As -2.09 3.08 1.63", "As 3.72 -0.24 -1.69", "As 1.14 -3.51 -1.89", "As -3.79 -0.26 1.91", "As 1.14 -3.51 2.18", "As -2.43 -3.55 0.05", "As -3.82 -0.27 -2.13"]}, "in_the_perfect_crystal": {"nearest_atoms": "4 Ga at 2.68–2.69 Å", "ang_off_its_site": 0.0, "host_atoms_that_moved_over_0.3_bonds": 0, "Lowdin_charge_e": 0.3, "moment_added_to_the_cell_muB": 0.0, "charge_correction_eV": 0.06, "atoms": ["Te 0.00 0.00 0.00", "Ga -1.27 0.90 2.19", "Ga -1.27 0.90 -2.19", "Ga 2.53 0.90 0.00", "Ga 0.00 -2.69 0.00", "As 0.01 -0.01 4.05", "As 0.01 -0.01 -4.05", "As 1.18 -3.30 2.03", "As -2.35 -3.30 0.00", "As 1.18 -3.30 -2.04", "As 3.51 -0.01 -2.04", "As 3.51 -0.01 2.04", "As -3.52 -0.01 -2.02", "As -3.52 -0.01 2.02", "As -1.17 3.32 2.02", "As 2.33 3.32 0.00", "As -1.17 3.32 -2.02"]}}, "run_times": ["r²SCAN relaxation of the host alone in the dipole's cell, with a search for lower electronic states, in our DFT code (576 atoms): 45 s on one H200.", "a search of a defect's sites and shapes, with the learned potential PET-MAD, 2 runs (576 atoms): 187 to 210 s each on 16 vCPUs (AMD EPYC).", "r²SCAN relaxation of the defect in the dipole's cell, with a search for lower electronic states, in our DFT code, 29 runs (576 atoms): 53 to 137 s each on one H100.", "relaxations with a learned potential, and not DFT, 8 runs (576 atoms): 4 to 12 s each on one shared H100.", "r²SCAN relaxation of the defect in the dipole's cell, with a search for lower electronic states, in our DFT code (576 atoms): 1,222 s on 60 vCPUs (AMD EPYC).", "r²SCAN relaxation of the host after the guest has left, in the dipole's cell, with a search for lower electronic states, in our DFT code, 4 runs (576 atoms): 56 to 69 s each on one H100.", "HSE06 single point of the defect in the dipole's cell, with a search for lower electronic states, in our DFT code, 5 runs (576 atoms): 113 to 118 s each on one H100.", "HSE06 single point of the host alone in the dipole's cell, with a search for lower electronic states, in our DFT code (576 atoms): 92 s on one H200.", "r²SCAN relaxation of carriers that the clean core traps, in the dipole's cell, with a search for lower electronic states, in our DFT code, 5 runs (576 atoms): 67 to 129 s each on one H100.", "r²SCAN relaxation of carriers that the clean core traps, in the dipole's cell, with a search for lower electronic states, in our DFT code (576 atoms): 73 s on one H200.", "dielectric-dependent r²SCAN hybrid single point of the defect in the dipole's cell, with a search for lower electronic states, in our DFT code (576 atoms): 140 s on one H100.", "dielectric-dependent r²SCAN hybrid single point of the host alone in the dipole's cell, with a search for lower electronic states, in our DFT code (576 atoms): 111 s on one H200.", "r²SCAN relaxation of the host alone in the perfect supercell, with a search for lower electronic states, in our DFT code (576 atoms): 41 s on one H100.", "r²SCAN relaxation of the defect in the perfect supercell, with a search for lower electronic states, in our DFT code, 2 runs (576 atoms): 46 to 58 s each on one H200.", "r²SCAN relaxation of the defect in the perfect supercell, with a search for lower electronic states, in our DFT code (576 atoms): 104 s on one H100.", "HSE06 single point of the defect in the perfect supercell, with a search for lower electronic states, in our DFT code (576 atoms): 104 s on one H200.", "HSE06 single point of the host alone in the perfect supercell, with a search for lower electronic states, in our DFT code (576 atoms): 87 s on one H200.", "dielectric-dependent r²SCAN hybrid single point of the defect in the perfect supercell, with a search for lower electronic states, in our DFT code (576 atoms): 125 s on one H200.", "dielectric-dependent r²SCAN hybrid single point of the host alone in the perfect supercell, with a search for lower electronic states, in our DFT code (576 atoms): 114 s on one H200."]}